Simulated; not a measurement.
{"formula": "C12H10N2O4SZn", "space_group": "C2/c", "property": "band gap", "method": {"name": "HSE06, without phonons or spin–orbit coupling, but for the values that name the coupling", "program": "dft", "known_error": "In our tests on 150 semiconductors to which it gave 1 to 4 eV, HSE06 missed the measured gap by 0.3 eV on average, and was up to about 1 eV too narrow in ionic ones."}, "notes": ["Coordinates of k are in the reciprocal axes of the conventional cell."], "values": {"band_gap_eV": 3.16, "gap_type": "direct", "valence_top_at": "zone-boundary point k = (0.5, 0.5, −0.5)", "conduction_bottom_at": "zone-boundary point k = (0.5, 0.5, −0.5)", "least_direct_gap_eV": 3.16, "band_gap_with_spin_orbit_eV": 3.16}, "structure": {"cell": {"a": 4.86, "b": 15.242, "c": 16.127, "beta": 95.12}, "sites": [["N", "8f", 0.1329, 0.1046, 0.1571], ["H", "8f", -0.0008, 0.2122, 0.8627], ["H", "8f", 0.0831, 0.0006, 0.0754], ["H", "8f", 0.1285, 0.433, 0.0291], ["H", "8f", 0.1729, 0.3197, 0.4325], ["H", "8f", 0.2025, 0.2162, 0.2299], ["Zn", "4e", 0, 0.0336, 0.25], ["C", "8f", 0.0257, 0.3188, 0.9532], ["C", "8f", 0.0858, 0.2757, 0.8802], ["C", "8f", 0.1593, 0.3989, 0.9716], ["C", "8f", 0.167, 0.2848, 0.4911], ["C", "8f", 0.177, 0.0648, 0.0851], ["C", "8f", 0.2543, 0.3159, 0.8275], ["O", "8f", 0.183, 0.3662, 0.3074], ["O", "8f", 0.1712, 0.4767, 0.1988], ["S", "4e", 0, 0.4179, 0.25]], "relaxed_in": "r²SCAN+rVV10", "starting_structure": "a measured one from the Crystallography Open Database"}, "ground_state": {"method": "r²SCAN+rVV10", "program": "dft", "energy_above_hull_meV_per_atom": 241, "band_gap_eV": 2.51, "magnetic_order": "none"}, "notes_on_the_results": {"notes": ["Spin–orbit coupling doesn't change the gap in r²SCAN on this structure, and so is taken not to change HSE06's."]}, "run_times": {"this_property": ["HSE06 single point with band energies (60 atoms, 20 k-points, bands at 4 k-points): 37 s on 32 vCPUs (AMD EPYC).", "r²SCAN single point, 2 runs (60 atoms): 8 s (20 k-points) and 18 s (80 k-points) on 16 vCPUs (AMD EPYC).", "r²SCAN single point with band energies, 2 runs (60 atoms, 20 k-points): 10 s (bands at 8 k-points) and 13 s (bands at 36 k-points) on 16 vCPUs (AMD EPYC).", "r²SCAN+SOC single point with band energies (60 atoms, 20 k-points, with a search for the band edges over many further k-points): 36 s on 16 vCPUs (AMD EPYC).", "Together these used 42 vCPU-minutes.", "Of these, the runs added for a study of the band edges with spin–orbit coupling (methods run: r²SCAN, r²SCAN+SOC) used 23 vCPU-minutes.", "A calculation may also rest on runs that weren't added for it."]}}